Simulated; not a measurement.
{"formula": "Ni2RhGe", "space_group": "P4/mmm", "property": "relaxed structure and formation energy", "method": {"name": "r²SCAN", "program": "dft", "known_error": "On magnetic metals in our tests, it missed measured formation enthalpies by 0.08 eV per atom and volumes by 2% on average. Its competing phases and elements may have used any of our builds. Put on one zero, their energies agreed within 0.13 meV per atom in nine of ten, but about one magnetic run in fifty ended in another state."}, "notes": ["A learned potential took the relaxation's first steps, and DFT finished it. No distortion of lower symmetry was looked for, except any that an order of spins or orbitals brings, so the crystal may be unstable against one.", "The hull is built from a list of measured and predicted phases of these elements, in the same method. Most of those were relaxed by a learned potential and then loosely by DFT, which in a few left the potential's cell as it was.", "In our tests the cohesive energies of 22 transition metals missed by 0.4 eV per atom on average, and a compound carries its elements' errors in proportion.", "The states at the Fermi level are averaged over about 0.1 eV.", "The formation energy is relative to ferromagnetic fcc Ni, fcc Rh and diamond Ge.", "Our list of phases has no other structure of this formula, so none was compared.", "r²SCAN can give a metal moments that are too large, or that the real one lacks, and can choose the wrong order."], "values": {"formation_energy_eV_per_atom": -0.254, "energy_above_hull_meV_per_atom": 65, "cohesive_energy_eV_per_atom": 4.91, "band_gap_eV": 0.0, "states_at_fermi_level_per_eV_per_atom": 0.51, "unenhanced_sommerfeld_coefficient_mJ_per_K2_per_mol_of_atoms": 1.2, "density_g_per_cm3": 10.04, "volume_Å3_per_atom": 12.12, "magnetic_order": "ferromagnetic", "kind_of_order_is_decided_in_this_method": true, "net_moment_μB_per_formula_unit": 0.96, "dimensions_of_bonding": 3, "is_polar": false, "nearest_neighbours_Å": {"Ni–Ni": 2.55, "Rh–Ge": 2.55}, "neighbours": {"Ni": "4 Ni at 2.55 Å, 4 Rh at 2.60 Å and 4 Ge at 2.60 Å [cuboctahedron]", "Rh": "4 Ge at 2.55 Å and 8 Ni at 2.60 Å [cuboctahedron]", "Ge": "4 Rh at 2.55 Å and 8 Ni at 2.60 Å [cuboctahedron]"}, "shortest_distances_of_other_pairs_Å": {"Rh–Rh": 3.6, "Ge–Ge": 3.6}, "lowest_mixture_of_other_formulas": [{"formula": "NiRhGe", "space_group": "Pnma", "share_of_atoms": 0.75, "formation_energy_eV_per_atom": -0.426, "structure_is_from": "OQMD"}, {"formula": "Ni", "share_of_atoms": 0.25}], "energy_above_that_mixture_meV_per_atom": 65}, "structure": {"cell": {"a": 3.6, "c": 3.739}, "sites": [["Ni", "2e", 0, 0.5, 0.5], ["Rh", "1a", 0, 0, 0], ["Ge", "1c", 0.5, 0.5, 0]], "relaxed_in": "r²SCAN", "before_relaxation": {"source": "a calculated one from the Alexandria database", "space_group": "P4/mmm", "cell": {"a": 3.642, "c": 3.776}, "sites": [["Ni", "2e", 0, 0.5, 0.5], ["Rh", "1a", 0, 0, 0], ["Ge", "1c", 0.5, 0.5, 0]]}}, "run_times": {"relaxation_and_ground_state": ["The learned potential PET-OMat, first guess at the structure, which DFT may not use (4 atoms): 10 s on 4 vCPUs (Intel Xeon).", "r²SCAN single point, 14 runs: from 7 s (4 atoms, 640 k-points, light settings) to 28 s (8 atoms, 320 k-points, spin-polarised, light settings) on 4 vCPUs, summing to 3.9 min.", "r²SCAN single point, 2 runs (spin-polarised): 16 s (16 atoms, 256 k-points, light settings) and 21 s (8 atoms, 2,028 k-points) on 16 vCPUs (AMD EPYC).", "r²SCAN relaxation (4 atoms, 700 k-points, spin-polarised, 5 steps): 21 s on 4 vCPUs (Intel Xeon).", "r²SCAN relaxation, 2 runs (spin-polarised, 4 steps): 11 s (4 atoms, 4,056 k-points) and 13 s (8 atoms, 384 k-points) on 16 vCPUs (AMD EPYC).", "r²SCAN single point with band energies (4 atoms, 4,056 k-points, bands at 370 k-points, spin-polarised): 10 s on 16 vCPUs (AMD EPYC).", "Together these used 36 vCPU-minutes."]}}